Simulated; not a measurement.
{"formula": "Lu2MgSe4", "space_group": "Fd-3m", "property": "large polarons", "method": {"name": "r²SCAN+rVV10, by Fröhlich's model and Feynman's solution of it, from the band masses, the Born charges and the vibrations at Γ, with the response to a field in r²SCAN", "program": "dft", "known_error": "In our tests on six simple semiconductors and halides, the electrons' coupling lay within 20% of the value that follows from measurements in five (listed by Devreese, arXiv:cond-mat/0004497) and was half of it in CuCl (whose measured phonon we took from memory), and holes, edges of d or f bands and compounds of Pb, Bi or Po weren't tested."}, "notes": ["Spin–orbit coupling is left out. Where an edge is made of the levels of Se, other than s levels, it can change that carrier's mass severalfold, and the other values change with the mass.", "Masses are in electron masses, at the polar phonons' energy from each band edge, and α is the Fröhlich coupling. The model leaves out short-range forces, which can trap a carrier whatever its α.", "The remaining notes are on the crystal's structure and ground state.", "The gap in r²SCAN+rVV10 is typically 20 to 30% too narrow, by our tests."], "caution": "The crystal's structure or ground state is in some doubt; see the notes after the results.", "values": {"electron_frohlich_coupling": 1.25, "electron_polaron_binding_meV": 36, "electron_polaron_mass_m_e": 0.47, "hole_frohlich_coupling": 1.79, "hole_polaron_binding_meV": 52, "hole_polaron_mass_m_e": 1.3, "mean_longitudinal_polar_phonon_meV": 28}, "structure": {"origin_choice": 2, "cell": {"a": 11.406}, "sites": [["Lu", "16c", 0, 0, 0], ["Mg", "8b", 0.375, 0.375, 0.375], ["Se", "32e", 0.2447, 0.2447, 0.2447]], "relaxed_in": "r²SCAN+rVV10", "starting_structure": "a calculated one from the Materials Project"}, "ground_state": {"method": "r²SCAN+rVV10", "program": "dft", "energy_above_hull_meV_per_atom": 0, "magnetic_order": "none"}, "notes_on_the_results": {"notes": ["ε∞ is 5.70 and ε₀ is 11.9, and 1/ε∞ − 1/ε₀, as a mean over directions, is 0.0917. The longitudinal polar modes that screen most lie between 21 and 37 meV.", "Electrons, at Γ: the conductivity mass is 0.37, and α uses ⟨√m⟩² = 0.37. Summed over the polar modes, α is 1.25, and with a mean phonon of 28 meV the length √(ħ/2mω) is 19.0 Å. The polaron is bound by 35.6 meV, and its mass is 0.47.", "Holes, at Γ: the conductivity mass is 0.91, and α uses ⟨√m⟩² = 0.77, over 3 bands. Summed over the polar modes, α is 1.79, and with a mean phonon of 28 meV the length √(ħ/2mω) is 13.2 Å. The polaron is bound by 51.6 meV, and its mass is 1.3. The bands' mixing, which is left out, would make the polaron heavier. By direction and band, the masses run from about 0.19 to 2.0 or more, so one mass stands for them only roughly.", "The remaining notes are on the crystal's structure and ground state.", "Learned potentials relaxed some other structures of this formula and put them higher, and DFT didn't calculate them, so one may still be lower."]}, "run_times": {"this_property": ["r²SCAN+rVV10 finite-difference Γ-point phonons with their ground state (14 atoms, 4×4×4 k-mesh): 32 s on 16 vCPUs (AMD EPYC).", "r²SCAN DFPT permittivity and Born charges with their ground state (14 atoms, 4×4×4 k-mesh, further k-points of its own for the field's response): 46 s on 4 vCPUs (Intel Xeon 6975P-C).", "r²SCAN+rVV10 single point with band energies (14 atoms, 3×3×3 k-mesh, bands at 49 k-points): 22 s on 16 vCPUs (Intel Xeon).", "Together these used 17 vCPU-minutes."]}}